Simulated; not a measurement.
{"material": "amorphous SiO₂/largely crystalline HfO₂ with an oxide layer of 75% Sr and 25% Ho", "family": "dipole layers between amorphous silica and largely crystalline hafnia", "design": {"dopant": "Sr", "codopant": "Ho", "share": 25}, "added_cations_1e14_per_cm2": {"Ho": 1.81, "Sr": 5.44}, "method": "Learned potentials made this structure. NEP89 quenched the two films, and PET-MAD relaxed them, and then, with every mass set to 25 u, melted the middle of the stack at 5000 K, held it at 3200 K for 4.5 ps, cooled it to 1400 K in 9 ps and then to 100 K, and relaxed it. r²SCAN in our DFT code at 500 eV (PAW, Γ point, dipole correction) then relaxed it for up to 12 steps, towards 0.12 eV/Å. Atoms tagged 0 stayed where the potentials put them, and those tagged 2 moved as one body. The undoped stacks' and crystalline oxides' values were calculated beforehand in our DFT code, with the same PAW files. A threshold shift is the vacuum step of a blank, which is the same stack with a layer of HfO₂, less this stack's. The learned potential is poor for open 4f shells, so it melted Y in place of Ho, and only the DFT relaxation tells the two apart. There Ho is trivalent, with its 4f electrons held in the core, so their levels are left out of the gap.", "check_against_measurements": "This method missed its check: for six elements, differences between mean shifts were 0.32 V off, where 0.25 was allowed and predicting no change gives 0.44. That supports a large change's direction, and not its size. The other quantities are unchecked. No measured shift was compared for Ho. Measured with Sr alone, in other stacks: the most negative of five caps of unknown dose (Kirsch et al., Applied Physics Letters, 2008), whose shifts were 0.25 to 0.6 V in size (Sivasubramani et al., VLSI Symposium 2007).", "limits": "There is no silicon channel, gate metal or fixed charge, and the layer was put at the interface by hand. The potentials have no explicit long-range electrostatics. PET-MAD's energies favour large dipoles more than r²SCAN's do, so it probably exaggerates differences between layers. The slab's free faces can set its gap. The melt's height is fixed by an assumed volume for each oxide, which the added thickness mostly repeats.", "note": "This is one small glass. Its step scatters from glass to glass by 0.6 to 1.2 V, depending on the layer, so only the mean of many is a prediction. A state's shares are as our DFT code divides it among the atoms, and another division would give other shares.", "caution": "Some of these results are doubtful; see the notes after them.", "zero_of_the_shifts": "The blank only adds HfO₂ to HfO₂, which should shift nothing, yet its vacuum step lies 0.26 ± 0.05 V from that of the stack with no layer, for an unknown cause. So the zero of these shifts is unsure by about that much, and those from the blank were mostly more negative than the measured ones.", "threshold_shift_of_all_cells_V": {"mean": -0.954, "standard_error": 0.081, "cells": 128, "mean_from_the_stack_with_no_layer": -0.689}, "r2SCAN": {"vacuum_step_hafnia_less_silica_eV": 0.808, "slab_gap_eV": 3.179, "highest_filled_state_shares": {"O": 0.95, "Si": 0.0, "Hf": 0.05, "Sr": 0.0, "Ho": 0.0}, "lowest_empty_state_shares": {"O": 0.68, "Si": 0.18, "Hf": 0.02, "Sr": 0.1, "Ho": 0.02}, "threshold_shift_V": -2.453, "largest_force_left_eV_per_angstrom": 0.468, "dopants": {"Ho": {"effective_coordination_number": 4.93, "oxygen_bond_angstrom": 2.222, "share_of_its_oxygens_on_Si": 0.75, "share_of_its_oxygens_on_Hf": 0.33}, "Sr": {"effective_coordination_number": 5.12, "oxygen_bond_angstrom": 2.518, "share_of_its_oxygens_on_Si": 0.42, "share_of_its_oxygens_on_Hf": 0.71}}, "Si_O_Si_bridges": 42, "oxygens_on_one_Si": 12, "O_O_bonds": 0}, "structure_from_the_learned_potentials": {"cell_angstrom": [10.5, 10.5, 29.0], "elements": "O O O O O O Si Si Si O O O Si O Si Si Si Si O O O O O Si O O O Si O O Si O O O Si O O O Si O O Si O O O O O Si Si O Si O O O O O Si O O Si O Si O Si Si Si O O Si O O O O Hf Hf O Hf Hf O O Hf O O O Hf O O O O O O O Hf O Hf O O O O O Hf Hf O O O Hf Hf Hf O Hf O Hf O O O Hf O Hf O O O O O Hf O O O O O Hf O O Hf O Hf O O O Hf O O Hf Hf O Sr Sr O O Ho O O Sr O O O Sr Sr O Sr O Ho", "tags": "11001100000011010001100001110101101101101100000100001011100001010101011112222112122221212122212121222122211211112112121221211112221211111111221211111111111111111", "positions_angstrom": [[0.404, 5.235, 12.784], [3.286, 5.082, 10.578], [2.245, 6.961, 5.953], [9.739, 0.756, 5.166], [0.065, 2.57, 13.324], [7.291, 10.22, 10.035], [4.377, 3.445, 6.734], [8.325, 4.834, 6.515], [2.793, 5.748, 6.881], [3.972, 4.904, 6.102], [1.731, 2.239, 8.805], [9.006, 8.667, 5.494], [1.878, 0.56, 16.482], [2.603, 6.687, 13.073], [6.05, 4.673, 8.743], [4.757, 10.261, 12.3], [5.438, 9.182, 6.571], [8.047, 7.608, 6.291], [8.058, 1.578, 6.937], [3.254, 2.632, 11.029], [3.447, 7.586, 10.573], [2.16, 9.079, 7.704], [0.265, 2.458, 6.743], [9.608, 6.411, 8.526], [4.755, 3.789, 8.295], [7.121, 4.182, 9.867], [1.726, 8.932, 12.093], [0.691, 9.932, 11.319], [3.973, 8.956, 5.895], [8.847, 3.88, 11.773], [6.451, 1.424, 6.815], [3.71, 0.738, 12.964], [3.076, 1.611, 16.048], [10.213, 9.863, 7.374], [10.425, 3.766, 12.269], [0.717, 3.42, 10.878], [1.187, 9.284, 5.296], [5.476, 6.084, 9.414], [3.718, 4.023, 11.761], [9.506, 5.06, 7.627], [9.116, 6.028, 10.026], [1.792, 5.372, 13.671], [5.422, 9.258, 8.214], [1.712, 4.614, 7.353], [3.032, 2.526, 6.621], [6.487, 8.022, 6.164], [5.645, 2.652, 6.103], [3.846, 6.299, 9.697], [9.346, 2.083, 6.077], [3.34, 6.514, 8.194], [2.411, 8.58, 6.168], [6.914, 4.845, 7.362], [6.186, 10.368, 13.087], [8.411, 7.38, 7.9], [1.374, 0.906, 11.159], [0.451, 9.401, 9.822], [1.786, 2.294, 10.414], [0.404, 7.352, 8.297], [8.251, 6.157, 5.578], [1.647, 2.975, 7.375], [6.047, 0.08, 6.011], [2.987, 7.931, 12.108], [5.942, 1.275, 8.348], [8.067, 5.024, 10.919], [10.173, 9.781, 5.752], [5.876, 10.48, 9.344], [8.738, 3.546, 5.593], [4.831, 10.442, 10.635], [0.667, 8.96, 8.317], [1.333, 0.086, 15.019], [9.865, 9.937, 12.179], [2.68, 4.062, 13.091], [2.196, 7.12, 16.908], [2.027, 4.552, 22.301], [9.024, 4.546, 22.307], [0.276, 0.411, 22.01], [0.281, 7.136, 23.403], [6.11, 8.251, 18.474], [5.756, 10.129, 19.088], [7.278, 5.661, 22.022], [7.884, 6.629, 16.174], [7.278, 0.412, 22.016], [5.53, 5.992, 23.834], [0.26, 3.132, 21.818], [3.777, 1.883, 23.402], [4.547, 5.669, 15.243], [2.026, 0.743, 23.82], [7.952, 8.518, 17.4], [5.524, 3.18, 23.787], [1.919, 9.72, 20.116], [2.036, 8.436, 23.766], [3.794, 8.385, 21.814], [0.272, 1.884, 23.402], [0.581, 6.933, 18.889], [3.785, 7.138, 23.402], [1.493, 5.189, 15.207], [9.031, 8.433, 23.78], [4.095, 7.688, 18.652], [2.031, 5.996, 23.826], [2.019, 3.182, 23.768], [5.531, 9.798, 22.298], [9.279, 8.056, 18.935], [9.027, 0.738, 23.827], [3.78, 0.412, 22.008], [5.535, 8.434, 23.777], [7.355, 5.132, 19.202], [4.672, 0.365, 17.484], [5.53, 4.547, 22.31], [2.755, 9.989, 17.398], [3.673, 3.441, 19.611], [2.047, 4.557, 20.188], [4.04, 6.275, 17.036], [5.522, 0.737, 23.825], [7.452, 7.228, 19.605], [9.819, 6.908, 15.631], [7.275, 1.884, 23.409], [4.705, 2.047, 18.574], [9.026, 9.797, 22.3], [8.913, 6.026, 17.843], [9.034, 5.99, 23.831], [3.785, 3.133, 21.821], [6.153, 6.28, 17.504], [3.782, 5.66, 22.017], [0.416, 0.439, 19.315], [3.726, 4.574, 17.9], [5.55, 4.396, 20.105], [1.795, 2.077, 19.581], [9.018, 3.181, 23.785], [7.273, 3.131, 21.824], [2.029, 9.802, 22.294], [5.418, 9.056, 16.634], [0.277, 5.658, 22.016], [2.084, 8.328, 18.671], [9.568, 1.953, 19.268], [0.331, 3.563, 19.633], [9.016, 4.537, 20.181], [9.2, 9.771, 20.064], [5.946, 1.037, 16.093], [0.49, 5.942, 16.965], [7.066, 7.834, 14.669], [0.275, 8.383, 21.817], [7.283, 7.138, 23.409], [6.654, 9.846, 15.076], [7.284, 8.382, 21.819], [9.226, 2.508, 16.712], [7.209, 7.909, 10.164], [8.383, 0.158, 14.819], [0.643, 1.149, 17.31], [2.202, 1.781, 13.916], [0.323, 4.098, 17.68], [4.327, 8.676, 12.65], [10.128, 9.021, 14.51], [7.342, 5.003, 15.123], [0.276, 9.258, 18.066], [7.306, 6.107, 11.797], [7.157, 1.695, 19.765], [5.52, 3.484, 16.432], [7.366, 3.547, 17.999], [8.222, 1.086, 12.39], [5.166, 4.264, 12.328], [6.026, 5.89, 13.694]]}, "structure_after_r2SCAN": {"cell_angstrom": [10.5, 10.5, 29.0], "elements": "O O O O O O Si Si Si O O O Si O Si Si Si Si O O O O O Si O O O Si O O Si O O O Si O O O Si O O Si O O O O O Si Si O Si O O O O O Si O O Si O Si O Si Si Si O O Si O O O O Hf Hf O Hf Hf O O Hf O O O Hf O O O O O O O Hf O Hf O O O O O Hf Hf O O O Hf Hf Hf O Hf O Hf O O O Hf O Hf O O O O O Hf O O O O O Hf O O Hf O Hf O O O Hf O O Hf Hf O Sr Sr O O Ho O O Sr O O O Sr Sr O Sr O Ho", "tags": "11001100000011010001100001110101101101101100000100001011100001010101011112222112122221212122212121222122211211112112121221211112221211111111221211111111111111111", "positions_angstrom": [[0.457, 5.459, 12.621], [3.222, 5.196, 10.504], [2.245, 6.961, 5.953], [9.739, 0.756, 5.166], [0.134, 2.795, 13.231], [7.47, 10.167, 9.873], [4.377, 3.445, 6.734], [8.325, 4.834, 6.515], [2.793, 5.748, 6.881], [3.972, 4.904, 6.102], [1.731, 2.239, 8.805], [9.006, 8.667, 5.494], [1.866, 0.965, 16.033], [2.68, 6.868, 12.871], [6.05, 4.673, 8.743], [5.043, 10.332, 12.201], [5.438, 9.182, 6.571], [8.047, 7.608, 6.291], [8.058, 1.578, 6.937], [3.17, 2.75, 11.083], [3.59, 7.725, 10.472], [2.16, 9.079, 7.704], [0.265, 2.458, 6.743], [9.608, 6.411, 8.526], [4.755, 3.789, 8.295], [7.155, 4.21, 9.851], [1.97, 9.183, 11.969], [0.785, 10.026, 11.318], [3.973, 8.956, 5.895], [8.834, 4.051, 11.791], [6.451, 1.424, 6.815], [4.057, 0.848, 12.91], [3.073, 2.018, 15.663], [10.213, 9.863, 7.374], [10.435, 3.988, 12.185], [0.663, 3.581, 10.762], [1.187, 9.284, 5.296], [5.499, 6.065, 9.389], [3.703, 4.199, 11.687], [9.506, 5.06, 7.627], [9.231, 6.048, 10.052], [1.839, 5.62, 13.514], [5.422, 9.258, 8.214], [1.712, 4.614, 7.353], [3.032, 2.526, 6.621], [6.487, 8.022, 6.164], [5.645, 2.652, 6.103], [3.925, 6.385, 9.659], [9.346, 2.083, 6.077], [3.34, 6.514, 8.194], [2.411, 8.58, 6.168], [6.914, 4.845, 7.362], [6.525, 10.426, 12.846], [8.411, 7.38, 7.9], [1.306, 1.074, 11.187], [0.501, 9.447, 9.832], [1.726, 2.438, 10.39], [0.404, 7.352, 8.297], [8.251, 6.157, 5.578], [1.647, 2.975, 7.375], [6.047, 0.08, 6.011], [3.164, 8.12, 11.987], [5.942, 1.275, 8.348], [8.047, 5.141, 10.859], [10.173, 9.781, 5.752], [6.016, 10.402, 9.276], [8.738, 3.546, 5.593], [4.979, 10.497, 10.562], [0.667, 8.96, 8.317], [1.542, 0.328, 14.568], [9.945, 9.968, 12.175], [2.697, 4.265, 13.016], [2.033, 7.637, 16.493], [1.694, 5.036, 21.691], [8.691, 5.03, 21.697], [-0.058, 0.894, 21.399], [-0.053, 7.619, 22.792], [5.896, 8.638, 18.034], [5.499, 10.486, 18.723], [6.945, 6.145, 21.412], [7.788, 6.919, 15.696], [6.945, 0.896, 21.406], [5.196, 6.475, 23.223], [-0.074, 3.616, 21.208], [3.443, 2.366, 22.792], [4.384, 6.008, 14.834], [1.692, 1.226, 23.209], [7.751, 9.018, 16.712], [5.191, 3.664, 23.177], [1.608, 10.202, 19.56], [1.702, 8.919, 23.155], [3.461, 8.868, 21.204], [-0.062, 2.367, 22.791], [0.505, 7.339, 18.575], [3.452, 7.621, 22.792], [1.54, 5.553, 15.046], [8.698, 8.916, 23.169], [3.95, 8.006, 18.265], [1.698, 6.479, 23.215], [1.685, 3.666, 23.158], [5.197, 10.281, 21.688], [9.201, 8.394, 18.605], [8.694, 1.221, 23.217], [3.446, 0.896, 21.397], [5.202, 8.917, 23.167], [6.999, 5.554, 18.699], [4.534, 0.787, 17.084], [5.197, 5.03, 21.7], [2.613, 10.424, 17.057], [3.34, 3.809, 19.062], [1.724, 4.972, 19.579], [3.828, 6.656, 16.572], [5.188, 1.221, 23.215], [7.309, 7.663, 19.062], [9.722, 7.156, 15.104], [6.941, 2.367, 22.799], [4.531, 2.462, 18.147], [8.693, 10.28, 21.69], [8.847, 6.595, 17.397], [8.7, 6.474, 23.221], [3.451, 3.617, 21.211], [5.981, 6.688, 17.032], [3.449, 6.143, 21.407], [0.162, 0.847, 18.66], [3.466, 4.947, 17.363], [5.233, 4.886, 19.529], [1.525, 2.486, 18.958], [8.684, 3.664, 23.175], [6.939, 3.614, 21.214], [1.695, 10.285, 21.684], [5.18, 9.43, 16.235], [-0.057, 6.142, 21.406], [2.0, 8.698, 18.296], [9.318, 2.356, 18.585], [0.009, 3.972, 19.079], [8.722, 4.96, 19.592], [8.932, 10.253, 19.439], [5.983, 1.378, 15.85], [0.356, 6.355, 16.596], [7.019, 8.134, 14.239], [-0.059, 8.867, 21.206], [6.949, 7.621, 22.799], [6.802, 10.101, 15.073], [6.951, 8.865, 21.209], [8.988, 2.893, 16.109], [8.214, 8.45, 11.232], [8.423, 0.707, 14.711], [0.465, 1.452, 16.643], [2.395, 1.936, 13.468], [0.039, 4.498, 17.142], [4.536, 8.754, 12.574], [10.138, 9.539, 15.002], [7.167, 5.33, 14.675], [0.048, 9.543, 17.492], [7.322, 6.296, 11.666], [6.947, 2.133, 19.188], [5.275, 3.83, 15.904], [7.125, 4.046, 17.451], [8.422, 1.397, 12.4], [5.166, 4.447, 12.188], [5.837, 6.33, 13.324]]}, "notes_on_the_results": {"known_limit": "Where our DFT code holds a lanthanide's 4f shell in the core, it uses pslibrary's PAW files with an added f projector. That projector was set by agreement with VASP, so a repeat in VASP isn't wholly independent. "}, "run_times": ["melt and quench of 2 cells with the learned potential PET-MAD, 64 runs (161 atoms): 2,515 to 6,656 s each on 4 vCPUs (AMD EPYC, Intel Xeon).", "r²SCAN relaxation in our DFT code, 128 runs (161 atoms): 128 to 1,848 s each on 16 vCPUs (AMD EPYC, Intel Xeon).", "HSE06 single point in our DFT code, 4 runs (161 atoms): 502 to 836 s each on 16 vCPUs (AMD EPYC, Intel Xeon)."]}